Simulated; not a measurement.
{"material": "amorphous SiO₂/largely crystalline HfO₂ with an oxide layer of 50% Mo and 50% Pr", "family": "dipole layers between amorphous silica and largely crystalline hafnia", "design": {"dopant": "Pr", "codopant": "Mo", "share": 50}, "added_cations_1e14_per_cm2": {"Mo": 3.63, "Pr": 3.63}, "method": "Learned potentials made this structure. NEP89 quenched the two films, and PET-MAD relaxed them, and then, with every mass set to 25 u, melted the middle of the stack at 5000 K, held it at 3200 K for 4.5 ps, cooled it to 1400 K in 9 ps and then to 100 K, and relaxed it. r²SCAN in our DFT code at 500 eV (PAW, Γ point, dipole correction) then relaxed it for up to 12 steps, towards 0.12 eV/Å. Atoms tagged 0 stayed where the potentials put them, and those tagged 2 moved as one body. The undoped stacks' and crystalline oxides' values were calculated beforehand in our DFT code, with the same PAW files. A threshold shift is the vacuum step of a blank, which is the same stack with a layer of HfO₂, less this stack's. The learned potential is poor for open 4f shells, so it melted La in place of Pr, and only the DFT relaxation tells the two apart. There Pr is trivalent, with its 4f electrons held in the core, so their levels are left out of the gap.", "check_against_measurements": "This method missed its check: for six elements, differences between mean shifts were 0.32 V off, where 0.25 was allowed and predicting no change gives 0.44. That supports a large change's direction, and not its size. The other quantities are unchecked. No measured shift was compared for Mo. No measured shift was compared for Pr.", "limits": "There is no silicon channel, gate metal or fixed charge, and the layer was put at the interface by hand. The potentials have no explicit long-range electrostatics. PET-MAD's energies favour large dipoles more than r²SCAN's do, so it probably exaggerates differences between layers. The slab's free faces can set its gap. The melt's height is fixed by an assumed volume for each oxide, which the added thickness mostly repeats.", "note": "This is one small glass. Its step scatters from glass to glass by 0.6 to 1.2 V, depending on the layer, so only the mean of many is a prediction. A state's shares are as our DFT code divides it among the atoms, and another division would give other shares.", "caution": "Some of these results are doubtful; see the notes after them.", "zero_of_the_shifts": "The blank only adds HfO₂ to HfO₂, which should shift nothing, yet its vacuum step lies 0.26 ± 0.05 V from that of the stack with no layer, for an unknown cause. So the zero of these shifts is unsure by about that much, and those from the blank were mostly more negative than the measured ones.", "threshold_shift_of_all_cells_V": {"mean": -0.447, "standard_error": 0.077, "cells": 127, "mean_from_the_stack_with_no_layer": -0.185}, "r2SCAN": {"vacuum_step_hafnia_less_silica_eV": -2.001, "slab_gap_eV": 2.451, "highest_filled_state_shares": {"Si": 0.04, "O": 0.93, "Hf": 0.0, "Mo": 0.0, "Pr": 0.02}, "lowest_empty_state_shares": {"Si": 0.01, "O": 0.38, "Hf": 0.03, "Mo": 0.57, "Pr": 0.01}, "threshold_shift_V": 0.461, "largest_force_left_eV_per_angstrom": 1.148, "dopants": {"Mo": {"effective_coordination_number": 4.38, "oxygen_bond_angstrom": 1.825, "share_of_its_oxygens_on_Si": 0.06, "share_of_its_oxygens_on_Hf": 0.56}, "Pr": {"effective_coordination_number": 6.43, "oxygen_bond_angstrom": 2.448, "share_of_its_oxygens_on_Si": 0.29, "share_of_its_oxygens_on_Hf": 0.52}}, "Si_O_Si_bridges": 44, "oxygens_on_one_Si": 8, "O_O_bonds": 0}, "structure_from_the_learned_potentials": {"cell_angstrom": [10.5, 10.5, 31.0], "elements": "Si O Si O O O O Si Si Si O Si Si O O O O O Si O O O Si Si O O Si O O Si Si O Si O O O O O Si O O Si O O O O O Si Si O O O O Si Si O O O O O O Si Si O O O O Si O Si O O O Hf Hf O Hf Hf O Hf Hf O O O O O O O O O Hf Hf Hf O O O O O O O Hf Hf Hf Hf O O O O Hf O O O Hf O O Hf O O O O O Hf O O O O O Hf O O O O Hf O Hf Hf Hf Hf O O O O O Hf O O Mo O O O Mo Pr O Pr O O Mo O O O O O O O Pr O O O Pr Mo", "tags": "11111001000011011001110101010110000100111000010100101100000111001011101122211121121121111122211112121112121211111212221211212212111211111211122111111111111111111111111111", "positions_angstrom": [[6.38, 6.814, 9.97], [1.31, 5.944, 17.394], [1.993, 4.675, 11.928], [3.391, 1.54, 12.39], [6.994, 0.357, 9.79], [4.228, 0.771, 6.329], [3.615, 0.023, 8.684], [0.164, 5.215, 9.949], [8.544, 1.323, 6.445], [1.654, 8.799, 6.949], [7.317, 7.693, 6.426], [6.32, 3.353, 6.481], [7.816, 4.466, 11.126], [7.177, 3.239, 10.291], [10.498, 6.438, 8.87], [6.925, 5.821, 11.129], [9.232, 4.682, 10.404], [3.289, 8.769, 6.78], [4.272, 9.977, 7.299], [6.674, 8.333, 10.317], [1.037, 0.991, 13.084], [8.96, 5.698, 16.811], [1.027, 1.058, 6.16], [5.82, 3.054, 9.465], [3.034, 5.487, 8.346], [4.753, 2.136, 10.236], [7.544, 6.204, 7.069], [5.356, 8.766, 14.676], [8.376, 9.32, 8.309], [4.811, 1.356, 11.652], [7.314, 2.562, 13.277], [3.107, 3.1, 7.455], [0.102, 6.146, 7.291], [7.594, 2.522, 5.896], [7.888, 10.376, 6.029], [8.537, 1.499, 13.048], [9.104, 5.886, 6.762], [1.35, 9.315, 8.491], [1.846, 1.53, 11.815], [9.368, 0.221, 10.634], [0.904, 5.701, 11.297], [2.081, 4.222, 7.99], [1.308, 1.248, 7.766], [0.946, 4.78, 6.983], [2.177, 1.953, 5.382], [2.069, 4.87, 13.513], [8.712, 1.345, 8.089], [6.461, 9.796, 10.903], [7.343, 9.203, 7.029], [6.665, 4.953, 6.489], [5.982, 1.989, 12.547], [1.139, 9.95, 5.902], [4.984, 10.268, 11.36], [3.977, 5.478, 9.673], [8.544, 0.18, 9.213], [5.803, 9.532, 7.421], [6.145, 2.661, 7.96], [0.892, 7.412, 6.641], [7.179, 6.339, 8.648], [7.887, 3.952, 12.649], [1.12, 4.01, 9.313], [8.848, 0.052, 12.265], [2.012, 0.276, 8.877], [4.918, 3.121, 5.644], [3.337, 4.953, 11.064], [10.025, 1.533, 5.8], [1.749, 0.815, 10.372], [1.498, 7.325, 18.199], [5.176, 4.5, 9.305], [3.613, 2.255, 6.155], [4.748, 6.875, 9.855], [6.789, 7.43, 16.732], [2.16, 9.62, 23.769], [9.166, 7.949, 24.899], [0.427, 5.512, 23.291], [0.358, 3.682, 22.215], [9.194, 2.616, 22.692], [9.779, 9.154, 18.271], [9.176, 4.523, 23.796], [1.135, 0.945, 20.196], [4.167, 2.787, 19.394], [7.417, 6.704, 25.027], [5.475, 1.886, 20.692], [7.385, 0.984, 22.465], [5.665, 1.557, 24.473], [7.889, 10.351, 18.497], [7.331, 6.144, 21.33], [5.987, 9.744, 20.132], [2.122, 9.666, 20.685], [5.768, 4.316, 19.455], [3.908, 0.221, 24.306], [7.409, 0.221, 24.318], [5.664, 7.957, 24.892], [4.169, 8.61, 21.534], [3.958, 3.553, 22.367], [0.577, 6.269, 21.374], [2.212, 2.699, 20.685], [3.919, 9.143, 25.609], [7.876, 8.729, 21.422], [9.167, 1.553, 24.489], [4.134, 10.458, 20.715], [6.493, 8.846, 18.15], [4.715, 5.747, 18.285], [3.927, 5.516, 23.289], [3.782, 6.09, 21.366], [2.166, 1.557, 24.471], [10.315, 0.348, 17.223], [2.156, 7.05, 23.092], [6.023, 7.814, 21.201], [3.832, 0.98, 22.439], [4.857, 9.609, 17.373], [3.249, 4.427, 18.683], [2.139, 2.73, 22.752], [5.677, 4.529, 23.786], [1.481, 3.122, 11.794], [0.406, 0.219, 24.316], [5.658, 7.049, 23.087], [3.917, 6.702, 25.03], [5.661, 7.273, 19.275], [0.412, 9.139, 25.618], [2.642, 8.696, 14.833], [7.669, 3.799, 19.941], [7.406, 9.142, 25.618], [4.645, 6.154, 14.072], [2.176, 4.527, 23.788], [0.417, 6.698, 25.036], [7.392, 3.636, 22.139], [7.432, 5.513, 23.289], [0.486, 1.174, 22.349], [8.368, 7.867, 19.035], [8.196, 1.311, 16.04], [5.666, 9.622, 23.757], [3.905, 10.095, 15.708], [9.935, 10.2, 20.08], [7.968, 0.128, 20.552], [9.152, 7.041, 20.747], [5.662, 2.6, 22.701], [2.163, 7.952, 24.898], [4.995, 2.293, 17.626], [3.172, 0.961, 19.274], [8.725, 2.122, 20.699], [9.17, 7.046, 23.091], [9.16, 9.616, 23.772], [2.419, 7.574, 21.081], [5.671, 4.633, 16.767], [9.136, 5.116, 19.905], [8.747, 6.937, 15.694], [7.334, 6.579, 14.489], [0.335, 2.222, 18.868], [7.378, 9.876, 12.21], [5.274, 2.978, 15.938], [1.66, 2.646, 14.645], [10.279, 6.958, 14.781], [0.511, 9.713, 14.933], [6.758, 3.075, 14.747], [10.345, 3.014, 16.16], [9.331, 1.927, 17.136], [2.282, 0.748, 15.712], [9.752, 9.581, 13.116], [1.163, 8.602, 17.278], [4.282, 6.821, 16.541], [4.974, 1.249, 15.254], [0.367, 7.63, 19.393], [2.88, 7.18, 19.061], [0.863, 4.368, 19.337], [8.217, 2.94, 18.223], [3.735, 3.608, 15.366], [9.036, 8.629, 16.385], [2.271, 6.469, 15.158], [5.612, 7.106, 15.145]]}, "structure_after_r2SCAN": {"cell_angstrom": [10.5, 10.5, 31.0], "elements": "Si O Si O O O O Si Si Si O Si Si O O O O O Si O O O Si Si O O Si O O Si Si O Si O O O O O Si O O Si O O O O O Si Si O O O O Si Si O O O O O O Si Si O O O O Si O Si O O O Hf Hf O Hf Hf O Hf Hf O O O O O O O O O Hf Hf Hf O O O O O O O Hf Hf Hf Hf O O O O Hf O O O Hf O O Hf O O O O O Hf O O O O O Hf O O O O Hf O Hf Hf Hf Hf O O O O O Hf O O Mo O O O Mo Pr O Pr O O Mo O O O O O O O Pr O O O Pr Mo", "tags": "11111001000011011001110101010110000100111000010100101100000111001011101122211121121121111122211112121112121211111212221211212212111211111211122111111111111111111111111111", "positions_angstrom": [[6.392, 6.81, 9.978], [2.197, 5.849, 17.11], [2.084, 4.602, 11.911], [3.581, 1.723, 12.362], [7.056, 0.36, 9.885], [4.228, 0.771, 6.329], [3.615, 0.023, 8.684], [0.217, 5.242, 9.972], [8.544, 1.323, 6.445], [1.654, 8.799, 6.949], [7.317, 7.693, 6.426], [6.32, 3.353, 6.481], [7.872, 4.499, 11.148], [7.267, 3.281, 10.272], [10.498, 6.438, 8.87], [6.932, 5.822, 11.149], [9.284, 4.765, 10.462], [3.289, 8.769, 6.78], [4.272, 9.977, 7.299], [6.679, 8.325, 10.349], [1.416, 0.998, 13.194], [9.674, 5.546, 16.347], [1.027, 1.058, 6.16], [5.9, 3.09, 9.462], [3.034, 5.487, 8.346], [4.904, 2.113, 10.243], [7.544, 6.204, 7.069], [6.034, 8.82, 14.58], [8.376, 9.32, 8.309], [5.012, 1.405, 11.683], [7.629, 2.472, 13.187], [3.107, 3.1, 7.455], [0.102, 6.146, 7.291], [7.594, 2.522, 5.896], [7.888, 10.376, 6.029], [8.8, 1.471, 12.744], [9.104, 5.886, 6.762], [1.35, 9.315, 8.491], [1.996, 1.556, 11.822], [9.513, 0.108, 10.516], [1.005, 5.681, 11.325], [2.081, 4.222, 7.99], [1.308, 1.248, 7.766], [0.946, 4.78, 6.983], [2.177, 1.953, 5.382], [2.383, 4.709, 13.478], [8.712, 1.345, 8.089], [6.578, 9.762, 10.994], [7.343, 9.203, 7.029], [6.665, 4.953, 6.489], [6.183, 2.034, 12.582], [1.139, 9.95, 5.902], [5.144, 10.294, 11.529], [4.01, 5.472, 9.642], [8.544, 0.18, 9.213], [5.803, 9.532, 7.421], [6.145, 2.661, 7.96], [0.892, 7.412, 6.641], [7.179, 6.339, 8.648], [8.009, 3.963, 12.666], [1.124, 4.021, 9.307], [9.097, -0.046, 12.154], [2.012, 0.276, 8.877], [4.918, 3.121, 5.644], [3.411, 4.908, 11.028], [10.025, 1.533, 5.8], [1.851, 0.786, 10.408], [2.392, 7.192, 17.972], [5.223, 4.514, 9.276], [3.613, 2.255, 6.155], [4.763, 6.877, 9.833], [7.598, 7.362, 16.434], [3.096, 9.383, 23.536], [10.102, 7.712, 24.667], [1.363, 5.275, 23.058], [1.289, 3.41, 22.085], [10.104, 2.39, 22.464], [10.617, 8.938, 18.082], [10.112, 4.286, 23.564], [2.0, 0.669, 20.047], [4.979, 2.7, 19.459], [8.353, 6.467, 24.794], [6.465, 1.658, 20.47], [8.296, 0.769, 22.259], [6.6, 1.32, 24.241], [8.71, 10.111, 18.317], [8.242, 5.902, 21.095], [6.872, 9.507, 19.948], [3.019, 9.396, 20.428], [6.639, 4.138, 19.3], [4.843, -0.016, 24.074], [8.344, -0.016, 24.085], [6.6, 7.72, 24.66], [5.061, 8.391, 21.345], [4.915, 3.325, 21.995], [1.503, 6.027, 21.142], [3.042, 2.536, 20.476], [4.855, 8.906, 25.377], [8.753, 8.49, 21.23], [10.103, 1.316, 24.257], [5.036, 10.214, 20.471], [7.29, 8.691, 17.922], [5.54, 5.594, 18.098], [4.863, 5.278, 23.057], [4.744, 5.877, 21.13], [3.102, 1.32, 24.239], [11.157, 0.176, 17.263], [3.091, 6.813, 22.86], [6.924, 7.575, 20.976], [4.76, 0.751, 22.199], [5.627, 9.503, 17.263], [4.102, 4.272, 18.564], [3.074, 2.504, 22.518], [6.613, 4.292, 23.554], [1.523, 3.093, 11.68], [1.342, -0.018, 24.084], [6.593, 6.812, 22.854], [4.852, 6.465, 24.797], [6.529, 7.079, 19.037], [1.348, 8.902, 25.385], [3.302, 8.673, 14.622], [8.561, 3.552, 19.678], [8.342, 8.905, 25.385], [5.288, 6.28, 13.785], [3.112, 4.29, 23.555], [1.353, 6.461, 24.804], [8.325, 3.424, 21.91], [8.368, 5.276, 23.056], [1.437, 0.909, 22.12], [9.214, 7.627, 18.838], [10.071, 1.48, 15.408], [6.601, 9.385, 23.525], [4.421, 9.986, 15.684], [10.794, 9.921, 19.944], [8.827, -0.106, 20.337], [10.051, 6.792, 20.491], [6.623, 2.351, 22.46], [3.099, 7.715, 24.665], [5.721, 2.203, 17.55], [4.048, 0.821, 19.157], [9.579, 1.891, 20.473], [10.105, 6.809, 22.859], [10.096, 9.379, 23.539], [3.338, 7.326, 20.859], [6.575, 4.502, 16.663], [10.048, 4.847, 19.658], [9.472, 6.895, 15.364], [8.041, 6.666, 14.142], [1.118, 1.959, 18.826], [7.617, 9.775, 12.206], [5.894, 2.948, 15.925], [2.76, 2.422, 14.681], [11.022, 7.031, 14.497], [1.036, 9.684, 14.745], [7.389, 2.636, 14.805], [11.855, 3.156, 16.627], [10.568, 1.93, 17.024], [2.736, 0.497, 15.828], [10.052, 9.566, 13.019], [2.046, 8.502, 17.109], [5.117, 6.686, 16.324], [5.044, 1.358, 15.09], [1.224, 7.373, 19.14], [3.774, 6.996, 18.825], [1.764, 4.162, 18.878], [9.165, 2.738, 17.888], [4.458, 3.908, 15.411], [9.815, 8.528, 16.218], [3.033, 6.401, 14.913], [6.331, 7.137, 14.883]]}, "notes_on_the_results": {"known_limit": "Where our DFT code holds a lanthanide's 4f shell in the core, it uses pslibrary's PAW files with an added f projector. That projector was set by agreement with VASP, so a repeat in VASP isn't wholly independent. "}, "run_times": ["melt and quench of 2 cells with the learned potential PET-MAD, 64 runs (170 atoms): 4,188 to 8,327 s each on 4 vCPUs (AMD EPYC).", "r²SCAN relaxation in our DFT code, 128 runs (170 atoms): 178 to 1,289 s each on 16 vCPUs (AMD EPYC, Intel Xeon).", "HSE06 single point in our DFT code, 4 runs (170 atoms): 519 to 1,327 s each on 16 vCPUs (AMD EPYC, Intel Xeon)."]}